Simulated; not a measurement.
{"formula": "CoPt3O6", "space_group": "Cmmm", "property": "lattice thermal conductivity", "of": {"temperature_K": 600}, "method": {"name": "the phonons' Boltzmann equation with three-phonon, four-phonon and isotope scattering but none by spins, and wave-like tunnelling between branches, on forces from r²SCAN+U", "program": "The DFT code, phono3py 4.13 and FourPhonon 1.3, with our own scripts for the force constants", "known_error": "In our test of r²SCAN near 300 K on 44 crystals that are bonded in three dimensions, it lay typically 13% above single crystals' measured values and 50% above polycrystals', and one in ten was off by a factor of 2. None of those was a metal or a magnet, or held hydrogen."}, "notes": ["The crystal is taken as perfectly ordered, and any mixing of its elements on one kind of site, as in a solid solution, would usually lower the conductivity, and greatly if their masses differ widely.", "The conductivity is a mean over directions, for the perfect lattice as it is at 0 K, whether or not that survives to this temperature.", "The force constants were fitted to the forces in 64 randomly displaced supercells, with Born charges found by perturbation theory with PBEsol+U, on the crystal as relaxed in that, with a U of 3.32 eV on Co.", "The forces are those of the antiferromagnetic state that was calculated, at 0 K. Heat that the spins carry is left out, and so is their scattering of phonons. That scattering would lower the lattice's part, above all where the spins are disordered. In our test at 300 K, MnF₂, MnO and MnTe, and NiO and Fe₂O₃ with a U, came out at 0.7 to 1.4 times their measured conductivities, but Cr₂O₃ at 3.4 times.", "The strongest bonds set the cubic forces' share, which says little of a loosely held atom.", "The carriers' medians are weighted by the heat that each mode carries, and that of the free path needn't be the product of the other two. These medians follow whichever modes still carry the heat, so more scattering can raise them.", "Branches are counted from the lowest at each wavevector.", "The phonons' mesh has 910 wavevectors, and a listed mode's share of the heat is that of all its equivalent wavevectors together. The modes nearest Γ also stand for the longer waves that the mesh misses, so their shares, and those of the lowest frequencies, depend on the mesh.", "Tunnelling between branches is in the conductivity, and is left out of the shares of the heat and of the medians.", "The grains' walls are taken to scatter every phonon. The values by axis within one grain have the bulk crystal's tunnelling.", "An element's sites are numbered in the order in which the structure lists them.", "The heat capacity and the diffusivity too are the vibrations' alone.", "Wavevectors q are in the reciprocal axes of the conventional cell. After ≡ comes the shortest equivalent one.", "The values leave out spin–orbit coupling.", "The remaining notes are on the crystal's structure and ground state.", "In our tests on oxides, the gap in r²SCAN with a U missed measured ones by 0.5 eV on average, and was about as often too wide as too narrow.", "r²SCAN+U can choose the wrong magnetic order, or give one to a crystal that really has none."], "structure": {"cell": {"a": 7.067, "b": 9.928, "c": 3.187}, "sites": [["Co", "2a", 0, 0, 0], ["Pt", "2b", 0.5, 0, 0], ["Pt", "4f", 0.25, 0.25, 0.5], ["O", "4j", 0, 0.1482, 0.5], ["O", "8p", 0.2133, 0.3725, 0]], "relaxed_in": "r²SCAN+U (U = 2.3 eV on Co)", "starting_structure": "a calculated one from the Materials Project"}, "values": {"conductivity_W_per_m_K": 13, "conductivity_by_axis_W_per_m_K": {"a": 12, "b": 10, "c": 17}, "isotopically_pure_conductivity_W_per_m_K": 13, "conductivity_in_100_nm_grains_W_per_m_K": 8.1, "conductivity_by_axis_within_one_100_nm_grain_W_per_m_K": {"a": 7.0, "b": 6.4, "c": 11}, "frequency_below_which_heat_is_carried_in_100_nm_grains_cm-1": {"50%": 105, "90%": 347}, "percent_of_heat_by_the_lowest_three_branches_in_100_nm_grains": 56, "lattice_thermal_diffusivity_mm2_per_s": 3.9, "isochoric_heat_capacity_MJ_per_m3_K": 3.38, "heat_carriers": {"median_free_path_nm": 46, "median_speed_km_per_s": 2.9, "median_lifetime_ps": 14, "percent_of_heat_capacity_that_carries_half_the_heat": 1.1}, "frequency_below_which_heat_is_carried_cm-1": {"50%": 75, "90%": 206}, "percent_of_heat_by_frequency_cm-1": {"0 to 50": 32, "50 to 100": 33, "100 to 150": 15, "150 to 200": 10, "200 to 250": 4, "250 to 300": 0, "300 to 350": 1, "350 to 400": 1, "over 400": 5}, "percent_of_heat_by_branch": {"1": 22, "2": 25, "3": 24, "4": 4, "5": 3, "6": 3, "7 to 30": 19}, "modes_that_carry_the_most_heat": [{"branch": 3, "at": "q = (0, 0, 1/13)", "equivalent_wavevectors": 2, "frequency_cm-1": 45, "speed_km_per_s": 5.4, "lifetime_ps": 98, "percent_of_heat": 3.9}, {"branch": 1, "at": "q = (1/7, 0, 0)", "equivalent_wavevectors": 2, "frequency_cm-1": 18, "speed_km_per_s": 2.7, "lifetime_ps": 500, "percent_of_heat": 3.9}, {"branch": 2, "at": "q = (0, 0, 1/13)", "equivalent_wavevectors": 2, "frequency_cm-1": 21, "speed_km_per_s": 2.6, "lifetime_ps": 340, "percent_of_heat": 3.3}, {"branch": 3, "at": "q = (1/7, 0, 1/13)", "equivalent_wavevectors": 4, "frequency_cm-1": 56, "speed_km_per_s": 5.2, "lifetime_ps": 49, "percent_of_heat": 2.7}, {"branch": 3, "at": "q = (0, 1/5, 0)", "equivalent_wavevectors": 2, "frequency_cm-1": 39, "speed_km_per_s": 5.7, "lifetime_ps": 62, "percent_of_heat": 2.1}, {"branch": 1, "at": "q = (0, 1/5, 1/13)", "equivalent_wavevectors": 4, "frequency_cm-1": 32, "speed_km_per_s": 3.2, "lifetime_ps": 89, "percent_of_heat": 1.9}, {"branch": 2, "at": "q = (1/7, 1/5, 0)", "equivalent_wavevectors": 4, "frequency_cm-1": 29, "speed_km_per_s": 3.1, "lifetime_ps": 94, "percent_of_heat": 1.7}, {"branch": 3, "at": "q = (1/7, 1/5, 1/13)", "equivalent_wavevectors": 8, "frequency_cm-1": 67, "speed_km_per_s": 5.2, "lifetime_ps": 17, "percent_of_heat": 1.6}], "heat_capacity_weighted_anharmonic_linewidth_percent_of_frequency": 2.1, "cubic_forces_at_classical_thermal_displacements_percent_of_harmonic": 16, "four_phonon_percent_of_heat_carrying_phonons_scattering": 13, "tunnelling_percent_of_conductivity": 2}, "ground_state": {"method": "r²SCAN+U", "program": "dft", "energy_above_hull_meV_per_atom": 0, "magnetic_order": "antiferromagnetic"}, "notes_on_the_results": {"notes": ["The conductivity would be 19% higher without four-phonon scattering, and unchanged in the relaxation-time approximation.", "Our own correction for the longest sound waves, which phono3py's mesh samples poorly, gives 12% of the conductivity.", "Tunnelling isn't calculated again for the mean values without four-phonon scattering, with one isotope of each element and in grains, but is held at 0.29 W/(m K).", "By the fitted force constants, the lowest optical mode at Γ is 112 cm⁻¹, moving the atoms mostly along a, with 81% of its kinetic energy on Co and 18% on Pt (15% on Pt2); and the lowest mode of the waves that double the cell, at the zone-boundary point q = (1, 0, 0) ≡ (0, 1, 0), is 53 cm⁻¹, moving the atoms mostly along c, with 84% of its kinetic energy on Pt (84% on Pt2) and 16% on O (12% on O2).", "A separate calculation of its harmonic spectrum, by frozen waves, found no imaginary mode at its own wavevectors."]}, "run_times": {"this_property": ["Drawing of randomly displaced supercells: 2 s on 4 vCPUs (AMD EPYC).", "r²SCAN+U single point, 68 runs (spin-polarised): from 33 s (60 atoms, 9 k-points) to 3.0 min (100 atoms, 2×2×2 k-mesh) on 16 vCPUs, summing to 88 min.", "PBEsol+U single point, 4 runs (20 atoms, spin-polarised): from 7 s (3×3×3 k-mesh, light settings) to 15 s (48 k-points) on 4 vCPUs (AMD EPYC), summing to 43 s.", "PBEsol+U single point, 2 runs (20 atoms, spin-polarised): 11 s (192 k-points) and 14 s (6×6×6 k-mesh) on 16 vCPUs (AMD EPYC).", "PBEsol+U search for the lowest filling of the orbitals, 2 runs (20 atoms, 16 k-points, spin-polarised, light settings): 7 to 34 s each on 4 vCPUs (AMD EPYC).", "PBEsol+U relaxation (20 atoms, 75 k-points, spin-polarised, 6 steps): 16 s on 16 vCPUs (AMD EPYC).", "PBEsol+U single point with band energies, 2 runs (20 atoms, 192 k-points, spin-polarised): 12 s (bands at 19 k-points) and 22 s (bands at 103 k-points) on 16 vCPUs (AMD EPYC).", "PBEsol+U DFPT permittivity and Born charges with their ground state (20 atoms, 192 k-points, 8×8×8 k-mesh for the field's response in a reduced basis, spin-polarised): 9.2 min on 32 vCPUs (AMD EPYC).", "phono3py and FourPhonon, phonon Boltzmann transport with three-phonon scattering and randomly sampled four-phonon processes, after a fit of force constants to given forces (10 atoms, 910 three-phonon q-points): 3.8 min on 16 vCPUs (AMD EPYC).", "Together these used 30 vCPU-hours."]}}